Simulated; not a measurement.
{"title": "HF turning OH into H₂O, on bare α-Al₂O₃(0001) (after 1 HF)", "sort": "an anion's removal by an acid", "process": "chemical etching, by neutral molecules or atoms in a vacuum, with no ions, light or solvent", "equation": "*Al + *OH + HF(g) → *Al–F + H₂O(g)", "notation": "A star marks an atom that is bound to the rest of the solid, a dot a dangling bond, and (g) one molecule or atom in the gas. A cation is written with every halogen that touches it, shared ones included, and without its other anions, so that isn't its valence.", "surface": "bare α-Al₂O₃(0001). The surface had already been through *Al + *O + HF(g) → *Al–F + *O–H. Each earlier step gave the lowest such product that a search found, whatever its barrier.", "molecules": ["HF, hydrogen fluoride"], "series": [{"series": "A molecule parts over two of the surface's atoms (the etchant: HF; the proton's relay: none; the earlier steps: 1 × HF on one anion; the atoms to which its halves are drawn: a cation and OH)", "what_changes": "the surface and its site", "here": "bare α-Al₂O₃(0001); Al and OH"}, {"series": "A molecule parts over two of the surface's atoms (the etchant: HX; the proton's relay: none; the surface: bare α-Al₂O₃(0001); the earlier steps: 1 × HX on one O; the atoms to which its halves are drawn: Al and OH)", "what_changes": "the halogen X", "here": "F"}], "method": {"slab": "The slab was cut from the bulk crystal, with 4 Al–O₃–Al layers, of which the lowest is held. Its back is bare and relaxed. For this record DFT relaxed all but the 35 held atoms of the slab's 142 (Al₅₆HO₈₄F), in a periodic cell of 12.58 by 12.58 Å at 120° (1.37 nm²) that is 25 Å high.", "dft": "Plane-wave PAW DFT, with a cutoff of 570 eV (around which the plane waves fade out), the Γ point alone, Gaussian smearing of 0.01 eV and a dipole correction. Each gas is one molecule in a box, at the same cutoff. Structures were converged on r²SCAN+rVV10's own forces, to 0.03 eV/Å unless a doubt says otherwise, by our optimiser, in which a learned potential only chooses the next point. Each energy is then a single point with a search for lower electronic states, magnetic ones included. The values in HSE06-D3(BJ), rev-vdW-DF2, RPBE and ωB97M-V are such single points on r²SCAN+rVV10's structures, and not those methods' own minima or saddles. RPBE has no dispersion term, so can put a state that dispersion binds, as it does a large adsorbed molecule, far too high.", "search": "Paths were searched with the potential PET-MAD (PET-MAD-S 1.6, learned from r²SCAN without spin), with D3(BJ) added. From 4 choices of reacting atoms it relaxed 98 poses with the bonds half made, tried to climb from 5 of them to saddles, and drove the bonds from 10 other starts, and found 3 paths, repeats included. The choices were of these sorts: over two bonded atoms; over two atoms that aren't bonded. 4 of the lowest paths were then tried in DFT. The record gives one that runs downhill from the gas if there is one, and otherwise the lowest, preferring those without side reactions. Each saddle has a negative curvature in DFT, and was followed down on both sides. A lower path, or another reaction altogether, may exist. Any barrier between the gas and the path's start wasn't searched for in DFT. Beside those counts, a second search from 24 new starts, with another learned potential, offered DFT two further paths. The lowest product was also sought by a second search, from new starts.", "zero_point_terms": "They are harmonic, from the vibrations of 19 atoms at and around the reacting bonds, with all the others held.", "warnings": "The optimiser's points go through the program's interface for dynamics, which can warn of a trajectory's energy whenever the search jumps to an unrelated structure. A real change of electronic state at a given structure shows against its single point, and is then listed as a doubt."}, "known_errors": ["This sort of step hasn't been checked against measurements. Where 17 saddles from the same search were set against experiments, mostly for small molecules on silicon and metals, r²SCAN+rVV10's energy from the gas was off by 0.38 eV on average (70% of their mean size), and too low in 16.", "In a random 44 steps with a whole barrier, a harder search from another seed moved that by a mean 0.04 eV (3%), and lowered no highest saddle by over 0.05 eV, but in two it found only a barrier 0.3 or 0.5 eV (5 or 48%) higher. Of eight with a partial or stray path, it lowered one by 1.05 eV (75% of those barriers' mean). Of 11 with no barrier, it gave a saddle in one. ", "Energies are electronic ones, extrapolated to no smearing, with no zero-point, thermal or entropy terms and no spin–orbit coupling. They hold for this slab and coverage, and the slab's size wasn't varied for this case.", "A surface that earlier steps prepared may not be in its lowest form. "], "doubts": ["Some of these results are doubtful; see the notes after them."], "reacting_bonds": {"mechanism_searched": "The molecule's F goes to Al. Its H goes to OH, which leaves as H₂O.", "site_and_mechanism": "over two bonded atoms", "bonds_to_form": ["Al109–F143", "O113–H144"], "bonds_to_break": ["F143–H144"], "bonds_free_to_break_or_stay": ["O113–Al99", "O113–Al109", "O113–Al134"]}, "outcome": "One saddle was found on the path. The step's largest rise is from the adsorbed complex to the products apart.", "values": [{"quantity": "barrier, for a later part of the step", "definition": "The energy of the saddle less that of the adsorbed complex. The path itself starts 1.20 eV above the latter, and no barrier between those two was calculated.", "eV": {"r²SCAN+rVV10": 1.89, "HSE06-D3(BJ)": 1.95, "rev-vdW-DF2": 1.74, "RPBE": 1.4, "ωB97M-V": 2.04}, "agreement": "The slab's 4 methods with dispersion span 0.30 eV, or 16% of r²SCAN+rVV10's value.", "zero_point_term_to_add_eV": {"r²SCAN+rVV10": -0.12}}, {"quantity": "saddle's energy from the gas, for a later part of the step", "definition": "The energy of the saddle less that of the reactants apart. It's negative where the saddle lies below the gas's level.", "eV": {"r²SCAN+rVV10": 1.16, "HSE06-D3(BJ)": 1.32, "rev-vdW-DF2": 1.07, "RPBE": 1.02, "ωB97M-V": 1.37}, "agreement": "The slab's 4 methods with dispersion agree on the sign, and span 0.30 eV, or 26% of r²SCAN+rVV10's value. RPBE, without dispersion, has the same sign as r²SCAN+rVV10.", "zero_point_term_to_add_eV": {"r²SCAN+rVV10": -0.03}}, {"quantity": "reverse barrier, for a part of the step", "definition": "The energy of the saddle less that of the path's end.", "eV": {"r²SCAN+rVV10": 0.79, "HSE06-D3(BJ)": 0.86, "rev-vdW-DF2": 0.78, "RPBE": 0.97, "ωB97M-V": 0.86}, "agreement": "The slab's 4 methods with dispersion span 0.08 eV, or 10% of r²SCAN+rVV10's value.", "zero_point_term_to_add_eV": {"r²SCAN+rVV10": -0.11}}, {"quantity": "largest rise", "definition": "Each method's own largest rise from one state to a later one, between the reactants and the products, among the states that it calculated. In r²SCAN+rVV10 it's from the adsorbed complex to the products apart. In r²SCAN+rVV10 its surface after the step lies 1.94 eV above the lowest product found, so a better way to the gas may need up to that much less.", "eV": {"r²SCAN+rVV10": 2.5, "HSE06-D3(BJ)": 2.35, "rev-vdW-DF2": 2.19, "RPBE": 1.4, "ωB97M-V": 2.5}, "agreement": "The slab's 4 methods with dispersion span 0.31 eV, or 12% of r²SCAN+rVV10's value.", "zero_point_term_to_add_eV": {"r²SCAN+rVV10": -0.13}}, {"quantity": "adsorption energy", "definition": "The energy of the adsorbed complex less that of the reactants apart. It's negative where the gas binds, before it reacts. Only places near the reacting sites were searched.", "eV": {"r²SCAN+rVV10": -0.74, "HSE06-D3(BJ)": -0.63, "rev-vdW-DF2": -0.68, "RPBE": -0.38, "ωB97M-V": -0.67}, "agreement": "The slab's 4 methods with dispersion agree on the sign, and span 0.11 eV, or 15% of r²SCAN+rVV10's value. RPBE, without dispersion, has the same sign as r²SCAN+rVV10.", "zero_point_term_to_add_eV": {"r²SCAN+rVV10": 0.09}}, {"quantity": "reaction energy", "definition": "The energy of the products apart less that of the reactants apart. It's negative where the step releases energy. The surface after was relaxed from this path's end, and may not be in its lowest form.", "eV": {"r²SCAN+rVV10": 1.76, "HSE06-D3(BJ)": 1.73, "rev-vdW-DF2": 1.52, "RPBE": 0.67, "ωB97M-V": 1.84}, "agreement": "The slab's 4 methods with dispersion agree on the sign, and span 0.32 eV, or 18% of r²SCAN+rVV10's value. RPBE, without dispersion, has the same sign as r²SCAN+rVV10.", "zero_point_term_to_add_eV": {"r²SCAN+rVV10": -0.04}}, {"quantity": "reaction energy to the lowest product found", "definition": "The same equation's energy, to the lowest product of a separate search over sites and conformers, which a learned potential proposed and DFT relaxed. No path to that product was calculated. This case's series take this value. Its route or site: over two bonded atoms. In it Al99 is bonded to O92, O85, O120, O80, O127 and F143; Al109 is bonded to O128, O123, F143, O93, O88 and O80; Al134 is bonded to F141, O132, O121 and F143; F143 is bonded to Al134, Al109 and Al99.", "eV": {"r²SCAN+rVV10": -0.18, "HSE06-D3(BJ)": -0.04, "rev-vdW-DF2": -0.19, "RPBE": -0.34, "ωB97M-V": -0.15}, "agreement": "The slab's 4 methods with dispersion agree on the sign, and span 0.15 eV, or 83% of r²SCAN+rVV10's value. RPBE, without dispersion, has the same sign as r²SCAN+rVV10."}, {"quantity": "reaction energy before anything leaves", "definition": "The energy of the path's end less that of the reactants apart.", "eV": {"r²SCAN+rVV10": 0.37, "HSE06-D3(BJ)": 0.46, "rev-vdW-DF2": 0.29, "RPBE": 0.05, "ωB97M-V": 0.51}, "agreement": "The slab's 4 methods with dispersion agree on the sign, and span 0.22 eV, or 59% of r²SCAN+rVV10's value. RPBE, without dispersion, has the same sign as r²SCAN+rVV10.", "zero_point_term_to_add_eV": {"r²SCAN+rVV10": 0.08}}, {"quantity": "desorption energy of what leaves", "definition": "The energy of the products apart less that of the path's end. It includes the surface's relaxation afterwards, and no barrier to it was searched for. In r²SCAN+rVV10 its surface after the step lies 1.94 eV above the lowest product found, so a better way to the gas may need up to that much less.", "eV": {"r²SCAN+rVV10": 1.39, "HSE06-D3(BJ)": 1.27, "rev-vdW-DF2": 1.23, "RPBE": 0.62, "ωB97M-V": 1.33}, "agreement": "The slab's 4 methods with dispersion agree on the sign, and span 0.16 eV, or 12% of r²SCAN+rVV10's value. RPBE, without dispersion, has the same sign as r²SCAN+rVV10.", "zero_point_term_to_add_eV": {"r²SCAN+rVV10": -0.12}}], "states": {"about": "All of these are r²SCAN+rVV10's, unless a key names another method. An atom's number is its place in the cell, and a bonded neighbour is any atom within about 1.3 times the sum of the covalent radii, which at a saddle can be a mere contact. Energies count from the surface before the step, with any arriving gas far away. An imaginary wavenumber is from DFT's curvature along a direction that the optimiser's model gave, so its size is a lower limit. Stiff vibrations are the harmonic ones above 1300 cm⁻¹, of the atoms around the reacting bonds alone. A slab's gap and edges are those of the whole thin slab at its k-points, surface states and underside included, so they aren't the material's own. Where a molecule has no bound empty level, its LUMO is a state of its box. The dipole is the whole cell's, and is positive where its positive end is on top.", "in_order": [{"state": "the surface before the step", "is": "a minimum", "lengths_Å": {"O113–Al99": 2.08, "O113–Al109": 1.89, "O113–Al134": 1.87}, "stiff_vibrations_per_cm": [3698], "bonded_neighbours_Å": {"Al99": "O85 1.86, O92 1.86, O120 1.89, O127 1.89, O80 1.90, O113 2.08", "Al109": "O128 1.78, O123 1.79, O113 1.89, O93 1.90, O88 1.93, O80 1.97", "O113": "H142 0.97, Al134 1.87, Al109 1.89, Al99 2.08", "Al134": "F141 1.66, O121 1.72, O132 1.73, O113 1.87"}, "bader_charges_e": {"Al99": 2.6, "Al109": 2.6, "O113": -1.51, "Al134": 2.59}, "gap_eV": {"r²SCAN+rVV10": 5.19, "HSE06-D3(BJ)": 6.07}, "band_edges_from_the_vacuum_eV": {"r²SCAN+rVV10": {"highest_filled": -7.05, "lowest_empty": -1.87}, "HSE06-D3(BJ)": {"highest_filled": -7.86, "lowest_empty": -1.79}}, "dipole_e_Å": -0.48}, {"state": "the arriving gas", "is": "a molecule of HF", "lengths_Å": {"F143–H144": 0.92}, "stiff_vibrations_per_cm": [4095], "bonded_neighbours_Å": {"F143": "H144 0.92", "H144": "F143 0.92"}, "bader_charges_e": {"F143": -0.72, "H144": 0.72}, "homo_lumo_gap_eV": {"r²SCAN+rVV10": 9.73, "HSE06-D3(BJ)": 10.74}}, {"state": "the adsorbed complex", "is": "a minimum off the path, the lowest that was found with the gas whole, which may lie at another site", "energy_eV": -0.74, "lengths_Å": {"F143–H144": 0.96, "H144–F141": 1.52, "F143–H142": 1.78}, "stiff_vibrations_per_cm": [3251, 3472], "bonded_neighbours_Å": {"F141": "Al134 1.70", "H142": "O113 0.98", "F143": "H144 0.96", "H144": "F143 0.96"}, "bader_charges_e": {"F141": -0.87, "H142": 0.65, "F143": -0.78, "H144": 0.75, "sum over the atoms from the gas": -0.03}, "gap_eV": {"r²SCAN+rVV10": 5.3, "HSE06-D3(BJ)": 6.17}, "dipole_e_Å": -0.29}, {"state": "the path's start", "is": "a minimum", "energy_eV": 0.47, "lengths_Å": {"Al109–F143": 1.81, "O113–H144": 2.41, "F143–H144": 1.13, "O113–Al99": 2.41, "O113–Al109": 1.81, "O113–Al134": 1.83}, "other_bonds_since_the_reactants": "O81–Al137, O88–Al137, O96–Al137 and F141–H144 formed, and O80–Al109, O88–Al109 and O93–Al109 parted"}, {"state": "the saddle", "is": "a saddle", "energy_eV": 1.16, "lengths_Å": {"Al109–F143": 1.84, "O113–H144": 1.34, "F143–H144": 1.09, "O113–Al99": 3.07, "O113–Al109": 1.9, "O113–Al134": 1.95}, "angles_deg": {"H144–F143–Al109": 79, "O113–Al109–F143": 74, "F143–H144–O113": 135, "Al99–O113–H144": 140, "Al109–O113–H144": 72, "Al134–O113–H144": 111}, "imaginary_wavenumber_per_cm": 505, "stiff_vibrations_per_cm": [1975, 2933], "bonded_neighbours_Å": {"Al99": "O92 1.79, O80 1.82, O85 1.83, O127 1.87, O120 1.99", "Al109": "O128 1.68, O123 1.68, O113 1.90, F143 1.84", "O113": "H142 1.01, Al109 1.90, Al134 1.95", "Al134": "F141 1.66, O132 1.71, O121 1.71, O113 1.95", "F143": "H144 1.09, Al109 1.84", "H144": "F143 1.09"}, "bader_charges_e": {"Al99": 2.58, "Al109": 2.58, "O113": -1.49, "Al134": 2.6, "F143": -0.79, "H144": 0.69}, "gap_eV": {"r²SCAN+rVV10": 5.0, "HSE06-D3(BJ)": 5.87}, "dipole_e_Å": -0.52, "other_bonds_since_the_reactants": "O81–Al137, O88–Al137 and O96–Al137 formed, and O80–Al109, O88–Al109 and O93–Al109 parted"}, {"state": "the path's end", "is": "a minimum", "energy_eV": 0.37, "lengths_Å": {"Al109–F143": 1.65, "O113–H144": 0.97, "F143–H144": 3.01, "O113–Al99": 3.15, "O113–Al109": 1.88, "O113–Al134": 3.23}, "stiff_vibrations_per_cm": [1588, 3236, 3612], "bonded_neighbours_Å": {"Al99": "O92 1.81, O80 1.83, O85 1.83, O127 1.89, O120 1.93", "Al109": "F143 1.65, O123 1.73, O128 1.73, O113 1.88", "O113": "H144 0.97, H142 0.99, Al109 1.88", "Al134": "F141 1.67, O132 1.70, O121 1.71, O118 1.88", "F143": "Al109 1.65", "H144": "O113 0.97"}, "bader_charges_e": {"Al99": 2.59, "Al109": 2.6, "O113": -1.36, "Al134": 2.59, "F143": -0.88, "H144": 0.66}, "gap_eV": {"r²SCAN+rVV10": 4.89, "HSE06-D3(BJ)": 5.77}, "dipole_e_Å": -0.74, "other_bonds_since_the_reactants": "O81–Al137, O88–Al137, O96–Al137 and O118–Al134 formed, and O80–Al109, O88–Al109 and O93–Al109 parted"}, {"state": "the surface after the step", "is": "a minimum", "lengths_Å": {"Al109–F143": 1.64}, "bonded_neighbours_Å": {"Al99": "O92 1.82, O85 1.85, O80 1.86, O127 1.86, O120 1.90", "Al109": "F143 1.64, O123 1.71, O128 1.75, O116 1.89", "Al134": "F141 1.64, O132 1.71, O121 1.73, O118 1.88", "F143": "Al109 1.64"}, "bader_charges_e": {"Al99": 2.59, "Al109": 2.6, "Al134": 2.59, "F143": -0.88}, "gap_eV": {"r²SCAN+rVV10": 4.91, "HSE06-D3(BJ)": 5.78}, "band_edges_from_the_vacuum_eV": {"r²SCAN+rVV10": {"highest_filled": -7.48, "lowest_empty": -2.57}, "HSE06-D3(BJ)": {"highest_filled": -8.29, "lowest_empty": -2.51}}, "dipole_e_Å": -1.01, "other_bonds_since_the_reactants": "O81–Al137, O88–Al137, O96–Al137, Al109–O116 and O118–Al134 formed, and O80–Al109, O88–Al109 and O93–Al109 parted"}, {"state": "the leaving gas", "is": "a molecule of H₂O", "lengths_Å": {"O113–H144": 0.96}, "stiff_vibrations_per_cm": [1642, 3810, 3914], "bonded_neighbours_Å": {"O113": "H144 0.96, H142 0.96", "H144": "O113 0.96"}, "bader_charges_e": {"O113": -1.14, "H144": 0.57}, "homo_lumo_gap_eV": {"r²SCAN+rVV10": 7.22, "HSE06-D3(BJ)": 7.97}}]}, "structures": {"about": "Positions in Å of the reacting groups and the atoms that hold them, with the vacuum along +z. The minima and saddles are r²SCAN+rVV10's. The slab is periodic in its plane, so two bonded atoms may be printed a cell apart.", "the path's start": "O80 3.97 1.58 10.51; O85 1.13 0.98 10.48; O92 3.08 -1.12 10.43; Al99 2.72 0.47 11.25; Al109 3.66 3.21 13.37; O113 2.34 2.03 13.05; O118 -2.02 3.56 12.64; O120 1.56 -0.34 12.62; O121 0.59 4.22 12.64; O123 5.14 2.65 12.79; O127 4.04 0.04 12.53; O128 3.19 4.70 12.74; O132 -0.41 1.54 12.64; Al134 0.65 2.68 13.31; F141 0.96 2.84 15.06; H142 2.43 1.12 13.41; F143 3.23 3.24 15.13; H144 2.12 3.07 15.21", "the saddle": "O80 3.96 1.58 10.49; O85 1.14 0.98 10.46; O92 3.08 -1.14 10.41; Al99 2.74 0.44 11.18; Al109 3.63 3.19 13.39; O113 2.12 2.09 13.70; O118 -2.01 3.57 12.65; O120 1.57 -0.27 12.63; O121 0.57 4.22 12.65; O123 5.09 2.64 12.76; O127 4.02 0.06 12.50; O128 3.18 4.69 12.78; O132 -0.41 1.57 12.59; Al134 0.30 2.79 13.55; F141 -0.01 2.90 15.18; H142 2.06 1.10 13.49; F143 3.50 3.01 15.21; H144 2.66 2.39 14.89", "the path's end": "O80 3.98 1.58 10.52; O85 1.13 0.98 10.45; O92 3.09 -1.12 10.43; Al99 2.71 0.46 11.23; Al109 3.97 3.44 13.76; O113 2.78 2.01 13.97; O118 -1.91 3.60 12.83; O120 1.58 -0.29 12.60; O121 0.55 4.22 12.66; O123 5.16 2.69 12.75; O127 4.02 0.09 12.55; O128 3.23 4.66 12.79; O132 -0.44 1.57 12.53; Al134 -0.27 2.96 13.49; F141 0.25 2.66 15.05; H142 3.07 1.10 13.71; F143 4.31 3.83 15.33; H144 2.04 2.00 14.61"}, "notes_on_the_results": {"doubts": ["The path's start lies 1.20 eV above the adsorbed complex. No path up to it was converged, so a higher saddle may lie there.", "Another proposed path, which might be lower, came to nothing in DFT. It reacted in another way first.", "One of the potential's lowest adsorbed complexes reacted as DFT relaxed it, by this step or another, so there may be a way with no barrier.", "On this path Al109 moves by 2.1 Å and parts from O93, O88 and O80, so the values include pulling it from its site. The molecule may split more easily in another way.", "By the path's start Al109 has already moved by over 1 Å, with O81–Al137 and O88–Al137 formed, and O80–Al109, O88–Al109 and O93–Al109 parted. No saddle was located for that, and one may lie higher."]}, "run_times": ["search for the lowest product with the learned potential PET-MAD and D3(BJ), 2 runs (142 to 144 atoms): 324 to 325 s each on 16 vCPUs (AMD EPYC, Intel Xeon).", "r²SCAN+rVV10 relaxation, with the learned potential PET-MAD choosing the steps, 13 runs (140 to 144 atoms): 38 to 285 s each on 16 vCPUs (AMD EPYC, Intel Xeon).", "r²SCAN+rVV10 single point, with a search for lower electronic states, 16 runs (140 to 144 atoms): 44 to 164 s each on 16 vCPUs (AMD EPYC, Intel Xeon).", "r²SCAN+rVV10 relaxation of a molecule in the DFT code, with the learned potential PET-MAD choosing the steps, 2 runs (2 to 3 atoms): 11 to 25 s each on 8 vCPUs (AMD EPYC).", "r²SCAN+rVV10 single point of a molecule in the DFT code, with a search for lower electronic states, 2 runs (2 to 3 atoms): 17 to 23 s each on 8 vCPUs (AMD EPYC).", "relaxations with the learned potential PET-MAD and D3(BJ), 2 runs (141 to 142 atoms): 111 to 350 s each on 8 vCPUs (AMD EPYC, Intel Xeon).", "search for the step's paths with the learned potential PET-MAD and D3(BJ), 2 runs (144 atoms): 5,918 to 9,213 s each on 16 vCPUs (AMD EPYC).", "starts for a second search with the learned potential PET-MAD and D3(BJ) (144 atoms): 546 s on 8 vCPUs (AMD EPYC).", "searches for saddles and their ends with a learned potential, and not DFT (144 atoms): 112 s on one shared H100.", "single points on a second search's paths with the learned potential PET-MAD and D3(BJ) (144 atoms): 247 s on 4 vCPUs (AMD EPYC).", "r²SCAN+rVV10 search for saddles and their ends in the DFT code, with the learned potential PET-MAD choosing the steps, 2 runs (144 atoms): 1,752 to 6,237 s each on 16 vCPUs (AMD EPYC, Intel Xeon).", "first guesses at the step's saddles with the learned potential PET-MAD and D3(BJ) (144 atoms): 360 s on 16 vCPUs (Intel Xeon).", "relaxations with a learned potential, and not DFT (141 atoms): 13 s on one shared H100.", "checks of the proposed structures with the learned potential PET-MAD and D3(BJ) (144 atoms): 59 s on 8 vCPUs (AMD EPYC).", "rev-vdW-DF2 single point, with a search for lower electronic states, 2 runs (141 to 142 atoms): 54 to 62 s each on 16 vCPUs (AMD EPYC, Intel Xeon).", "RPBE single point, with a search for lower electronic states, 2 runs (141 to 142 atoms): 39 to 47 s each on 16 vCPUs (AMD EPYC, Intel Xeon).", "HSE06-D3(BJ) single point, with a search for lower electronic states, 2 runs (141 to 142 atoms): 12 to 17 s each on one H200.", "ωB97M-V single point, with a search for lower electronic states, 2 runs (141 to 142 atoms): 21 to 29 s each on one H200.", "rev-vdW-DF2 single point of a molecule in the DFT code, with a search for lower electronic states, 2 runs (2 to 3 atoms): 9 to 19 s each on 8 vCPUs (AMD EPYC).", "RPBE single point of a molecule in the DFT code, with a search for lower electronic states, 2 runs (2 to 3 atoms): 6 to 12 s each on 8 vCPUs (AMD EPYC).", "HSE06-D3(BJ) single point of a molecule in the DFT code, with a search for lower electronic states, 2 runs (2 to 3 atoms): 12 to 18 s each on 8 vCPUs (AMD EPYC).", "ωB97M-V single point of a molecule in the DFT code, with a search for lower electronic states, 2 runs (2 to 3 atoms): 30 to 45 s each on 8 vCPUs (AMD EPYC).", "rev-vdW-DF2 single points on 4 structures in the DFT code, with a search for lower electronic states (144 atoms): 215 s on 16 vCPUs (AMD EPYC).", "RPBE single points on 4 structures in the DFT code, with a search for lower electronic states (144 atoms): 144 s on 16 vCPUs (AMD EPYC).", "HSE06-D3(BJ) single points on 4 structures in the DFT code, with a search for lower electronic states (144 atoms): 47 s on one H200.", "ωB97M-V single points on 4 structures in the DFT code, with a search for lower electronic states (144 atoms): 91 s on one H200.", "r²SCAN+rVV10 force constants by finite differences in the DFT code, 5 runs (141 to 144 atoms): 1,047 to 1,205 s each on 16 vCPUs (AMD EPYC).", "r²SCAN+rVV10 force constants by finite differences in the DFT code, 2 runs (2 to 3 atoms): 25 to 60 s each on 8 vCPUs (AMD EPYC)."]}